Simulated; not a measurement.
{"formula": "In2GaI3", "space_group": "Immm", "property": "band gap", "method": {"name": "HSE06, without phonons or spin–orbit coupling, but for the values that name the coupling", "program": "dft", "known_error": "In our tests on 31 oxides and halides of Zn, Cd, Ga, In, Ge, Sn or Sb, HSE06's gap was nearly always narrower than the measured one, by 0.55 eV on average."}, "notes": ["The change that spin–orbit coupling makes to the gap is from HSE06 made self-consistent with it.", "Coordinates of k are in the reciprocal axes of the conventional cell."], "structure": {"cell": {"a": 4.725, "b": 6.764, "c": 14.477}, "sites": [["In", "4i", 0, 0, 0.3309], ["Ga", "2a", 0, 0, 0], ["I", "2d", 0.5, 0, 0.5], ["I", "4j", 0.5, 0, 0.1552]], "relaxed_in": "r²SCAN+rVV10", "starting_structure": "a calculated one from the Alexandria database"}, "values": {"band_gap_eV": 1.51, "gap_type": "indirect", "valence_top_at": "zone-boundary point k = (0, 0.5, 0.5)", "conduction_bottom_at": "zone-boundary point k = (0.5, 0.5, 0)", "least_direct_gap_eV": 1.57, "least_direct_gap_at": "zone-boundary point k = (0.5, 0.5, 0)", "band_gap_with_spin_orbit_eV": 1.45, "least_direct_gap_with_spin_orbit_eV": 1.51}, "ground_state": {"method": "r²SCAN+rVV10", "program": "dft", "energy_above_hull_meV_per_atom": 94, "band_gap_eV": 1.18, "band_gap_with_spin_orbit_eV": 1.13, "magnetic_order": "none"}, "run_times": {"this_property": ["HSE06 single point with band energies, 2 runs (6 atoms): 10 s (16 k-points, bands at 1 k-point) and 28 s (72 k-points, bands at 3 k-points) on 16 vCPUs (AMD EPYC).", "HSE06+SOC single point with band energies (6 atoms, 16 k-points, bands at 1 k-point): 48 s on 16 vCPUs (Intel Xeon).", "Together these used 23 vCPU-minutes."]}}